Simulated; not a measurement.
{"formula": "IrAl2", "space_group": "Cmcm", "property": "optical response and colour of a metal", "method": {"name": "r²SCAN", "program": "dft", "known_error": "In our tests on 21 metals, its reflectance near 633 nm missed the measured one by 4 percentage points in the median, but by 19 to 28 in copper, TiN and AuAl₂, and in an earlier test by 38 in VN."}, "notes": ["The spectrum is that of independent particles, without local fields or spin–orbit coupling. The free electrons' damping isn't calculated, but taken as 0.1 eV. The transitions between bands are smeared by 0.1 eV, and their lifetimes, which would smooth peaks and dips, are left out.", "A reflectance is a flat surface's at normal incidence, and the colour is that of its mirror reflection in daylight. They and ε are means over polarisations. The film is free-standing and has that mean ε, and the sunlight is AM1.5G. The sphere is far smaller than the wavelength, and a value for a range is a mean over photon energy. The dip is the lowest clear local minimum from 390 to 750 nm, and its place is only rough.", "The lowest plasmon is taken as the first energy at which ε₁ rises through zero with an ε₂ under 2, or under 5 if that zero is sharp. The strongest peak of energy loss can lie far higher. Over 8 eV ε₁ often grazes zero, so the plasmon can be many eV wide, and another zero could have counted. Its energy hasn't been tested against measurement."], "structure": {"cell": {"a": 3.926, "b": 12.952, "c": 10.687}, "sites": [["Ir", "4c", 0, 0.1453, 0.25], ["Ir", "8f", 0, 0.3589, 0.1215], ["Al", "4c", 0, 0.761, 0.25], ["Al", "4c", 0, 0.957, 0.25], ["Al", "8f", 0, 0.1793, 0.0149], ["Al", "8f", 0, 0.441, 0.6075]], "relaxed_in": "r²SCAN", "starting_structure": "a guess, made by putting other elements into another crystal's structure, and relaxing or resizing it with learned potentials"}, "values": {"unscreened_plasma_energy_of_free_electrons_eV": 4.41, "least_unscreened_plasma_energy_over_polarisations_eV": 2.38, "polarisation_of_plasmon_and_onset": "along a", "lowest_plasmon_eV": 19.31, "interband_onset_eV": null, "reflectance_percent": {"450 nm": 37, "550 nm": 40, "633 nm": 42, "650 nm": 43}, "permittivity_at_633_nm": {"ε1": 7.0, "ε2": 7.3}, "dip_in_reflectance": {"wavelength_nm": 450, "reflectance_percent": 37}, "interband_ε2": {"0.5 eV": 20, "0.75 eV": 18, "1 eV": 11, "1.25 eV": 12, "1.5 eV": 9.4, "2 eV": 7.1, "3 eV": 11, "5 eV": 12}, "colour_CIELAB": {"L*": 70, "a*": 1, "b*": 3, "C*": 3}, "sunlight_absorbed_by_an_opaque_piece_percent": 53, "daylight_through_a_10_nm_film_percent": 42, "width_of_hyperbolic_range_eV": 0.76, "absorption_of_a_small_sphere_in_water_um2_per_um3": {"400 to 700 nm": 13, "700 to 1350 nm": 5.5}, "mean_interband_ε2_from_800_to_2500_nm": 14}, "ground_state": {"method": "r²SCAN", "program": "dft", "energy_above_hull_meV_per_atom": 0, "magnetic_order": "none"}, "notes_on_the_results": {"notes": ["The DFT code found the electrons' ground state again for the spectrum, with its own PAW datasets, at the structure that an earlier build had relaxed. The spectrum's ε₁ includes, at each photon energy, the part from the empty bands above those that are summed, and from the atoms' cores where their datasets allow that.", "The free electrons' plasma energy is 4.41 eV (6.8 along a, 2.4 along b and 2.4 along c). The plasmon is given for light polarised along a, where the crystal conducts best. That polarisation's ε₁ first rises through zero at 2.37 eV, but with an ε₂ of 7.1 that is too damped to count as a plasmon. The lowest zero that is sharp, or has little loss, is the plasmon at 19.31 eV.", "Up to 8 eV, the mean ε₂ of the transitions between bands has local peaks of 22 at 0.6 eV and 14 at 4.5 eV. For light polarised along a, the ε₂ of the transitions between bands is already over 1 at 0.3 eV, the lowest energy that is looked at, so no onset is given. A clear window, in which it stays under 1 just above the plasmon, is looked for only where the plasmon lies under 5 eV.", "At 633 nm, by axis, ε is −5.0 + 8.2i along a, 17 + 7.6i along b and 9.5 + 6.1i along c. Depending on the polarisation, it reflects 56% along a, 40% along b and 31% along c, a contrast of 24 points by the unrounded values.", "The absorption of a small sphere of it in water has no strong, clear peak between 0.5 and 5 eV, but rises to 38 μm² per μm³ by 5 eV. The sphere's plasmon needs ε₁ near −3.5 and a small ε₂.", "From 0.80 eV to 1.56 eV the crystal is hyperbolic: ε₁ is negative for one polarisation and positive for another, and in both larger in size than ε₂. The loss matters least at 1.35 eV, where ε is −17 + 13i along a, 11 + 8.4i along b and 7.2 + 12i along c. Its lower end is set by the positive ε₁, and just beyond it ε is 8.3 + 8.7i along b. Its upper end is set by the negative ε₁, and just beyond it ε is −11 + 11i along a."]}, "run_times": {"this_property": ["r²SCAN single point with independent-particle optics (18 atoms, 288 k-points, 116 empty bands, k·p interpolation between 144 of the k-points): 2.6 min on 16 vCPUs (Intel Xeon)."]}}